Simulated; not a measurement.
{"formula": "SrGaO(BO3)", "space_group": "Pccn", "property": "dielectric response", "method": {"name": "r²SCAN perturbation theory, at 0 K", "program": "dft", "known_error": "In our tests against measurements, in r²SCAN, electronic permittivities of main-group and closed-shell compounds were typically 4% too high (65 crystals), and static ones under 20 were 4% off (85, mostly measured at room temperature)."}, "notes": ["The indices and the reflectance, at normal incidence, hold well below the gap and above the vibrations, and the polarisability is by Clausius and Mossotti's relation. A single permittivity is a mean over directions, and the single index and the reflectance follow from the mean electronic permittivity. The principal indices are listed lowest first, and the birefringence is their spread.", "Tensors have x along a and y in the plane of a and b, and a Born tensor is that of the atom at its site's listed position, with a row for each direction of the field. An element's sites are numbered in the structure's order.", "The listed frequencies are harmonic, at Γ and transverse, with each degenerate set given once. Stability away from Γ wasn't calculated.", "The remaining notes are on the crystal's structure and ground state.", "The gap in r²SCAN is typically 20 to 30% too narrow, by our tests."], "structure": {"cell": {"a": 8.943, "b": 15.324, "c": 5.809}, "sites": [["Sr", "8e", 0.1171, 0.1489, 0.1121], ["Ga", "8e", 0.2387, 0.5512, 0.1292], ["B", "8e", 0.019, 0.6437, 0.8671], ["O", "8e", 0.0708, 0.6177, 0.0818], ["O", "8e", 0.0969, 0.6236, 0.6676], ["O", "8e", 0.1113, 0.1893, 0.6484], ["O", "8e", 0.2259, 0.0196, 0.8812]], "relaxed_in": "r²SCAN", "starting_structure": "a measured one from the Crystallography Open Database"}, "values": {"static_permittivity": 7.48, "electronic_permittivity": 2.73, "ionic_permittivity": 4.75, "refractive_index": 1.65, "principal_refractive_indices": [1.608, 1.659, 1.686], "birefringence": 0.077, "reflectance_below_the_gap": 0.06, "electronic_polarisability_Å3_per_formula_unit": 8.68, "static_permittivity_tensor": [[6.25, 0, 0], [0, 6.12, 0], [0, 0, 10.1]], "electronic_permittivity_tensor": [[2.75, 0, 0], [0, 2.59, 0], [0, 0, 2.84]], "born_charges_e": [{"site": "Sr", "mean": 2.48, "tensor": [[2.45, -0.05, -0.01], [-0.07, 2.53, 0.07], [0.01, 0.04, 2.47]]}, {"site": "Ga", "mean": 2.57, "tensor": [[2.63, 0.03, 0.23], [-0.02, 2.16, -0.02], [0.27, 0.01, 2.93]]}, {"site": "B", "mean": 2.06, "tensor": [[2.24, -1.01, -0.01], [-1.09, 1.23, -0.12], [-0.07, -0.14, 2.7]]}, {"site": "O1", "mean": -1.7, "tensor": [[-1.76, 0.62, -0.36], [0.55, -1.14, 0.33], [-0.24, 0.3, -2.2]]}, {"site": "O2", "mean": -1.72, "tensor": [[-1.95, 0.64, 0.45], [0.62, -1.15, -0.26], [0.4, -0.24, -2.04]]}, {"site": "O3", "mean": -1.91, "tensor": [[-2.31, -0.57, -0.03], [-0.59, -1.92, 0.02], [-0.02, 0.02, -1.51]]}, {"site": "O4", "mean": -1.78, "tensor": [[-1.29, 0.19, 0.07], [0.14, -1.71, -0.07], [0.04, -0.05, -2.35]]}], "infrared_active_frequencies_cm-1": [41, 87, 95, 97, 101, 109, 116, 125, 129, 137, 139, 157, 159, 163, 168, 174, 177, 194, 219, 221, 232, 238, 240, 241, 247, 274, 284, 289, 305, 306, 347, 350, 361, 440, 441, 457, 569, 599, 623, 634, 637, 643, 652, 654, 706, 709, 711, 713, 718, 722, 729, 965, 968, 971, 1209, 1213, 1251, 1294, 1317, 1372], "permittivity_that_each_adds": [0.02, 1.13, 0.21, 0.11, 0.03, 0.0, 0.0, 0.01, 0.04, 0.31, 0.0, 0.02, 0.17, 0.0, 0.0, 0.17, 0.03, 0.31, 0.01, 0.03, 0.03, 0.66, 0.08, 0.01, 0.01, 0.08, 0.17, 0.0, 0.01, 0.2, 0.0, 0.0, 0.0, 0.05, 0.2, 0.0, 0.01, 0.1, 0.1, 0.01, 0.07, 0.01, 0.02, 0.02, 0.01, 0.02, 0.0, 0.0, 0.0, 0.0, 0.0, 0.01, 0.0, 0.0, 0.13, 0.0, 0.0, 0.1, 0.04, 0.0], "other_optical_frequencies_cm-1": [41, 49, 51, 57, 57, 77, 78, 82, 90, 91, 95, 98, 104, 105, 109, 114, 118, 120, 128, 130, 133, 135, 141, 143, 143, 149, 158, 162, 177, 178, 182, 183, 189, 202, 204, 232, 235, 236, 237, 238, 242, 243, 245, 252, 264, 270, 275, 277, 282, 289, 291, 296, 327, 331, 345, 348, 349, 360, 362, 362, 448, 449, 452, 452, 453, 569, 573, 573, 573, 574, 633, 633, 641, 641, 650, 650, 652, 705, 707, 708, 710, 713, 713, 714, 717, 720, 720, 727, 728, 728, 961, 962, 963, 965, 966, 1209, 1213, 1251, 1259, 1259, 1297, 1302, 1306, 1337, 1352], "highest_polar_longitudinal_frequency_cm-1": 1372}, "ground_state": {"method": "r²SCAN", "program": "dft", "energy_above_hull_meV_per_atom": 0, "magnetic_order": "none"}, "notes_on_the_results": {"notes": ["Of the 4.75 that the ions add to the mean permittivity, 1.13 comes from the vibration at 87 cm⁻¹ (kinetic energy 41% O, 33% Ga and 23% Sr) and 0.66 from that at 238 cm⁻¹ (48% O and 38% Ga). The polar vibrations' mean frequency, weighted by what each adds and taken over inverse squares, is 137 cm⁻¹.", "The lowest optical vibration's kinetic energy is 42% Sr, 34% Ga and 21% O, and the highest one's 71% B and 29% O.", "The structure's symmetry forbids piezoelectricity."]}, "run_times": {"this_property": ["r²SCAN DFPT Γ-point phonons, permittivity and Born charges with their ground state (56 atoms, 12 k-points, further k-points of its own for the field's response): 3.7 min on 16 vCPUs (AMD EPYC)."]}}